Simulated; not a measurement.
{"formula": "MgAuGa3", "space_group": "P2_1/m", "property": "relaxed structure and formation energy", "method": {"name": "r²SCAN", "program": "our DFT code", "known_error": "On alloys and other crystals with few anions or none in our tests, it missed measured formation enthalpies by 0.05 eV per atom and volumes by 1.5% on average. Its competing phases and elements may have used any of our builds. Put on one zero, their energies agreed within 0.13 meV per atom in nine of ten, but about one magnetic run in fifty ended in another state."}, "notes": ["A learned potential took the relaxation's first steps, and DFT finished it. No distortion of lower symmetry was looked for, except any that an order of spins or orbitals brings, so the crystal may be unstable against one.", "The values with spin–orbit coupling rest on a further run, with no atom moved. All the others leave it out. In our tests on six compounds, our DFT code and VASP differed by 0.01 eV per atom on average in the coupling's effect on the formation energy.", "The hull is built from a list of measured and predicted phases of these elements, in the same method. Most of those were relaxed by a learned potential and then loosely by DFT, which in a few left the potential's cell as it was.", "In our tests the cohesive energies of 22 transition metals missed by 0.4 eV per atom on average, and a compound carries its elements' errors in proportion.", "The states at the Fermi level are averaged over about 0.1 eV.", "A label such as Ga1 counts that element's sites, in the structure's order.", "The formation energy is relative to hcp Mg, fcc Au and α-Ga.", "Our list of phases has no other structure of this formula, so none was compared."], "structure": {"cell": {"a": 5.46, "b": 5.296, "c": 6.275, "beta": 97.68}, "sites": [["Mg", "2e", 0.1309, 0.25, 0.3905], ["Au", "2e", 0.6664, 0.25, 0.5441], ["Ga", "2e", 0.9512, 0.25, 0.9071], ["Ga", "4f", 0.3693, 0.0049, 0.8193]], "relaxed_in": "r²SCAN", "before_relaxation": {"source": "a calculated one from the Alexandria database", "space_group": "P2_1/m", "cell": {"a": 5.444, "b": 5.409, "c": 6.417, "beta": 97.9}, "sites": [["Mg", "2e", 0.1324, 0.25, 0.3872], ["Au", "2e", 0.6711, 0.25, 0.5471], ["Ga", "2e", 0.9496, 0.25, 0.9164], ["Ga", "4f", 0.3723, 0.0046, 0.8146]]}}, "values": {"formation_energy_eV_per_atom": -0.212, "energy_above_hull_meV_per_atom": 56, "cohesive_energy_eV_per_atom": 2.94, "band_gap_eV": 0.0, "states_at_fermi_level_per_eV_per_atom": 0.26, "unenhanced_sommerfeld_coefficient_mJ_per_K2_per_mol_of_atoms": 0.61, "density_g_per_cm3": 7.95, "volume_Å3_per_atom": 17.98, "magnetic_order": "none", "formation_energy_with_spin_orbit_eV_per_atom": -0.223, "band_gap_with_spin_orbit_eV": 0.0, "states_at_fermi_level_with_spin_orbit_per_eV_per_atom": 0.26, "dimensions_of_bonding": 3, "is_polar": false, "nearest_neighbours_Å": {"Ga–Ga": 2.51, "Au–Ga": 2.58, "Mg–Au": 2.83}, "neighbours": {"Mg": "4 Au (1 at 2.83, 2 at 2.88 and 1 at 2.95 Å), 10 Ga at 3.06 to 3.51 Å and 2 Mg at 3.39 Å", "Au": "5 Ga (1 at 2.58, 2 at 2.63 and 2 at 2.84 Å) and 4 Mg (1 at 2.83, 2 at 2.88 and 1 at 2.95 Å)", "Ga1": "1 Au at 2.58 Å, 6 Ga (2 at 2.74, 2 at 2.91 and 2 at 2.94 Å) and 3 Mg (1 at 3.06 and 2 at 3.24 Å)", "Ga2": "5 Ga at 2.51 to 2.94 Å, 2 Au at 2.63 and 2.84 Å and 3 Mg (1 at 3.11, 1 at 3.17 and 1 at 3.46 Å) [1 more Ga at 3.41 Å]"}, "shortest_distances_of_other_pairs_Å": {"Au–Au": 3.22}, "lowest_mixture_of_other_formulas": [{"formula": "MgAuGa", "space_group": "P-62m", "share_of_atoms": 0.6, "formation_energy_eV_per_atom": -0.447, "structure_is_from": "the Materials Project"}, {"formula": "Ga", "share_of_atoms": 0.4}], "energy_above_that_mixture_meV_per_atom": 56}, "notes_on_the_results": {"notes": ["No moments survive from a start with parallel spins."]}, "run_times": {"relaxation_and_ground_state": ["The learned potential PET-MAD, first guess at the structure, which DFT may not use (10 atoms): 16 s on 4 vCPUs (AMD EPYC).", "Our DFT code, r²SCAN single point, 2 runs (10 atoms): 13 s (168 k-points, light settings) and 15 s (54 k-points, spin-polarised) on 4 vCPUs (AMD EPYC).", "Our DFT code, r²SCAN single point, 2 runs (10 atoms): 9 s (168 k-points, spin-polarised, light settings) and 11 s (504 k-points) on 16 vCPUs (AMD EPYC).", "Our DFT code, r²SCAN relaxation, 2 runs (10 atoms, 6 steps): 14 s (210 k-points) and 24 s (504 k-points) on 16 vCPUs (AMD EPYC).", "Our DFT code, r²SCAN single point with band energies (10 atoms, 250 k-points, bands at 353 k-points): 14 s on 16 vCPUs (AMD EPYC).", "Our DFT code, r²SCAN single point with density of states (10 atoms, 108 k-points, 864-point k-mesh for the density of states): 10 s on 16 vCPUs (AMD EPYC).", "Our DFT code, r²SCAN+SOC single point with density of states (10 atoms, 108 k-points, 864-point k-mesh for the density of states): 41 s on 16 vCPUs (AMD EPYC).", "Together these used 36 vCPU-minutes."]}}